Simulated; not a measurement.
{"formula": "Ag2Ga4Al", "space_group": "R-3m", "property": "optical response and colour of a metal", "method": {"name": "r²SCAN", "program": "dft", "known_error": "In our tests on 21 metals, its reflectance near 633 nm missed the measured one by 4 percentage points in the median, but by 19 to 28 in copper, TiN and AuAl₂, and in an earlier test by 38 in VN."}, "notes": ["The spectrum is that of independent particles, without local fields or spin–orbit coupling. The free electrons' damping isn't calculated, but taken as 0.1 eV. The transitions between bands are smeared by 0.1 eV, and their lifetimes, which would smooth peaks and dips, are left out.", "A reflectance is a flat surface's at normal incidence, and the colour is that of its mirror reflection in daylight. They and ε are means over polarisations. The film is free-standing and has that mean ε, and the sunlight is AM1.5G. The sphere is far smaller than the wavelength, and a value for a range is a mean over photon energy.", "r²SCAN puts the filled d bands of Ag too high, so any transitions from them begin too low, in a true metal by some tenths of an eV.", "The lowest plasmon is taken as the first energy at which ε₁ rises through zero with an ε₂ under 2, or under 5 if that zero is sharp. The strongest peak of energy loss can lie far higher. Over 8 eV ε₁ often grazes zero, so the plasmon can be many eV wide, and another zero could have counted. Its energy hasn't been tested against measurement."], "structure": {"cell": {"a": 3.078, "c": 44.198}, "sites": [["Ag", "6c", 0, 0, 0.239], ["Ga", "6c", 0, 0, 0.1434], ["Ga", "6c", 0, 0, 0.3797], ["Al", "3a", 0, 0, 0]], "relaxed_in": "r²SCAN", "starting_structure": "a calculated one from the Alexandria database"}, "values": {"unscreened_plasma_energy_of_free_electrons_eV": 7.75, "least_unscreened_plasma_energy_over_polarisations_eV": 5.71, "polarisation_of_plasmon_and_onset": "across c", "lowest_plasmon_eV": 12.58, "interband_onset_eV": null, "reflectance_percent": {"450 nm": 82, "550 nm": 81, "633 nm": 81, "650 nm": 81}, "permittivity_at_633_nm": {"ε1": -26, "ε2": 29}, "interband_ε2": {"0.5 eV": 139, "0.75 eV": 120, "1 eV": 63, "1.25 eV": 43, "1.5 eV": 30, "2 eV": 27, "3 eV": 10, "5 eV": 1.9}, "plasmonic_quality_−ε1/ε2_at_633_nm": 0.92, "colour_CIELAB": {"L*": 92, "a*": 1, "b*": -1, "C*": 1}, "sunlight_absorbed_by_an_opaque_piece_percent": 17, "daylight_through_a_10_nm_film_percent": 12, "width_of_hyperbolic_range_eV": 0.0, "absorption_of_a_small_sphere_in_water_um2_per_um3": {"400 to 700 nm": 5.3, "700 to 1350 nm": 1.9}, "mean_interband_ε2_from_800_to_2500_nm": 75}, "ground_state": {"method": "r²SCAN", "program": "dft", "energy_above_hull_meV_per_atom": 97, "magnetic_order": "none"}, "notes_on_the_results": {"notes": ["The free electrons' plasma energy is 7.75 eV (8.6 across c and 5.7 along c). The plasmon is given for light polarised across c, where the crystal conducts best. With the transitions between bands, the lowest plasmon lies at 12.58 eV, where that polarisation's ε₁ rises through zero and ε₂, with the free electrons' part, is 0.61.", "For light polarised across c, the ε₂ of the transitions between bands is already over 1 at 0.3 eV, the lowest energy that is looked at, so no onset is given. A clear window, in which it stays under 1 just above the plasmon, is looked for only where the plasmon lies under 5 eV.", "At 633 nm, by axis, ε is −40 + 18i across c and 1.4 + 49i along c. Depending on the polarisation, it reflects 88% across c and 67% along c, a contrast of 22 points by the unrounded values.", "The absorption of a small sphere of it in water has no strong, clear peak between 0.5 and 5 eV, but rises to 83 μm² per μm³ by 5 eV. The sphere's plasmon needs ε₁ near −3.5 and a small ε₂.", "From 1.50 eV to 1.97 eV, ε₁ is negative for one polarisation and positive for another. But to count as hyperbolic it has to be larger in size than ε₂ in both, and no such range is 0.05 eV wide. Within that stretch it comes nearest at 1.80 eV, where ε is −47 + 21i across c and 10 + 39i along c."]}, "run_times": {"this_property": ["r²SCAN single point with independent-particle optics (7 atoms, 529 k-points, 86 bands, k·p interpolation between the k-points): 68 s on 4 vCPUs (AMD EPYC)."]}}